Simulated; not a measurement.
{"subject": "Segregation of Ag in place of Al to the Σ3 (112)[1-10] symmetric tilt boundary of RuAl (CsCl type)", "series": ["Guests in place of Al at the Σ3 (112)[1-10] symmetric tilt boundary of RuAl (CsCl type), in which the guest changes", "Ag in place of Al at the grain boundaries of RuAl (CsCl type), in which the boundary changes"], "method": "Plane-wave PAW r²SCAN, at a cutoff of 450 eV, with no spin–orbit coupling, zero-point energy or entropy. The periodic cell has 176 sites and one guest for every 0.87 nm² of the boundary, 9.9 Å from its images. Its size is fixed, and its second boundary, whose atoms are held, is 13.5 Å away. The learned potential PET-MAD proposed forms at the boundary from 30 starts. r²SCAN relaxed 4 of those forms, mostly the likeliest to be lowest. The perfect crystal, in a cell of 128 sites, was searched likewise. Throughout, the perfect crystal included, the guest replaces one Al atom. It may prefer another sort of site, which isn't compared here. A guest beside a vacancy wasn't tried, and a large one may lie lower there. Relaxations ran to 0.015 eV/Å, looser than the program's default, on 4 k-points with a Gaussian smearing of 0.25 eV. Each energy is a single point on 24 k-points, at a smearing of 0.15 eV, with a search for lower electronic states, extrapolated to no smearing. In those the program solves a few k-points and interpolates to the rest, which isn't its default, and the search's trials take a coarser mesh. The other cells' meshes are about as dense. The other methods are such single points on r²SCAN's lowest structures, scaled to their own volume of RuAl: PBEsol (360 eV, lengths × 0.9975) and RPBE (360 eV, lengths × 1.0131). Neighbours are an element's atoms up to 1.25 times as far as its nearest. A segregation energy is a form's energy less that of the guest's lowest form in the perfect crystal, so a negative one means that the boundary binds it. Whether the guest would dissolve or precipitate isn't tested.", "known_errors": "In our tests on 6 cases in conducting compounds, twice the area moved the lowest segregation energy by 0.03 eV on average (3% of the mean size, and at most 0.05 eV), and the change in the work of separation by 0.02 eV on average (2% of the mean size, and at most 0.03 eV). Harder searches on other potentials found a form over 0.05 eV lower, in the bulk or at the boundary, in 1 of 20 random cases, and on the faces in 1 of 20. The wider cells were of NiAl, RuAl and TiN, the searches were in those, ZrN and TaN, and neither had a silicide or an antisite.", "lab_check": "Too few measurements could be compared to pass or fail our segregation energies in conducting compounds. Against the only one, a loosely measured free energy in NiAl, r²SCAN bound the guest too strongly, by 438% of the measured size.", "clean_boundary": {"method": "r²SCAN", "crystal": "CsCl type", "sigma": 3, "disorientation_deg": 60.0, "energy_J_m2": 0.633, "excess_volume_A": 0.14, "work_of_separation_J_m2": 4.86, "roomiest_hole_radius_A": 1.87, "roomiest_hole_radius_in_the_bulk_A": 1.67, "repeat_in_coincidence_cells": 1, "found_by": "A search of 1,492 trials on interatomic potentials, ranked by the learned PET-MAD, varied the grains' slide, the boundary's number of atoms and its repeat, at the crystal's composition. r²SCAN relaxed the lowest candidates, and this is the lowest of those that ended soundly, or the simplest that ties with it."}, "doubts": ["Some of these results are doubtful; see the notes after them."], "in_the_perfect_crystal": [{"form": "in place of Al", "r²SCAN": {"site_without_the_guest": {"neighbours": "8 Ru at a mean 2.58 Å and 6 Al at a mean 2.98 Å", "Voronoi_volume_A3": 13.3}, "guest_to_neighbours_A": {"Ru": [2.62, 2.62, 2.62, 2.62, 2.62, 2.62, 2.62, 2.62], "Al": [2.99, 2.99, 2.99, 2.99, 2.99, 2.99]}, "guest_Voronoi_volume_A3": 13.8, "largest_move_of_the_host_A": 0.04, "guest_Bader_charge_e": -0.17, "guest_Hirshfeld_moment_muB": 0.0}, "PBEsol": {"guest_Hirshfeld_moment_muB": 0.0}, "RPBE": {"guest_Hirshfeld_moment_muB": 0.0}}], "at_the_boundary": [{"form": "in place of Al, on the plane (the roomiest site)", "such_places_per_nm2": 4.59, "note": "The guest has moved to a site of the host's other element, or that element has taken its own, so this is more than one defect.", "r²SCAN": {"site_without_the_guest": {"neighbours": "8 Ru at a mean 2.61 Å and 6 Al at a mean 3.04 Å", "Voronoi_volume_A3": 13.8}, "guest_off_that_site_A": 2.71, "guest_to_neighbours_A": {"Al": [2.61, 2.73, 2.73, 2.75, 2.75, 2.75, 2.75], "Ru": [2.72, 2.95, 2.95, 2.95, 2.96, 2.99, 2.99]}, "guest_Voronoi_volume_A3": 14.8, "largest_move_of_the_host_A": 2.61, "guest_Bader_charge_e": -0.86, "guest_Hirshfeld_moment_muB": 0.0, "segregation_energy_eV": -1.95}}, {"form": "in place of Al, 1.4 Å from the plane", "such_places_per_nm2": 9.18, "r²SCAN": {"site_without_the_guest": {"neighbours": "7 Ru at a mean 2.59 Å and 6 Al at a mean 2.92 Å", "Voronoi_volume_A3": 13.7}, "guest_to_neighbours_A": {"Al": [2.55, 2.85, 2.85, 3.08, 3.08, 3.08], "Ru": [2.63, 2.66, 2.67, 2.67, 2.69, 2.69, 2.72]}, "guest_Voronoi_volume_A3": 14.3, "largest_move_of_the_host_A": 0.11, "guest_Bader_charge_e": -0.39, "guest_Hirshfeld_moment_muB": 0.0, "segregation_energy_eV": -0.63}, "PBEsol": {"guest_Hirshfeld_moment_muB": 0.0}, "RPBE": {"guest_Hirshfeld_moment_muB": 0.0}}, {"form": "in place of Al, on the plane (the roomiest site)", "such_places_per_nm2": 4.59, "r²SCAN": {"site_without_the_guest": {"neighbours": "8 Ru at a mean 2.61 Å and 6 Al at a mean 3.04 Å", "Voronoi_volume_A3": 13.8}, "guest_to_neighbours_A": {"Ru": [2.61, 2.64, 2.64, 2.66, 2.68, 2.68, 2.68, 2.69], "Al": [2.95, 2.95, 2.95, 2.95, 3.19, 3.19]}, "guest_Voronoi_volume_A3": 14.4, "largest_move_of_the_host_A": 0.12, "guest_Bader_charge_e": -0.23, "guest_Hirshfeld_moment_muB": 0.0, "segregation_energy_eV": -0.29}}, {"form": "in place of Al, 2.5 Å from the plane (the tightest site)", "such_places_per_nm2": 9.18, "r²SCAN": {"site_without_the_guest": {"neighbours": "8 Ru at a mean 2.59 Å and 6 Al at a mean 3.00 Å", "Voronoi_volume_A3": 13.4}, "guest_to_neighbours_A": {"Ru": [2.6, 2.63, 2.63, 2.64, 2.64, 2.64, 2.65, 2.65], "Al": [2.94, 2.94, 3.0, 3.03, 3.03, 3.08]}, "guest_Voronoi_volume_A3": 13.9, "largest_move_of_the_host_A": 0.06, "guest_Bader_charge_e": -0.18, "guest_Hirshfeld_moment_muB": 0.0, "segregation_energy_eV": -0.19}}], "lowest_form": {"segregation_energy_eV": {"r²SCAN": -0.63, "PBEsol": -0.58, "RPBE": -0.59}, "agreement": "The methods agree on the sign. In r²SCAN, PBEsol and RPBE the boundary binds the guest. They span 0.05 eV, or 8% of the largest."}, "cohesion": {"method": "The cell is parted at the weakest cut that was found for the clean boundary (others may be as weak) by 13 Å of vacuum, with a dipole correction, and relaxed. The change in the work of separation is the guest's energy on the faces less that in its lowest form at the boundary (Rice and Wang's measure), so a positive one strengthens it and a negative one embrittles it. This is ideal brittle parting, with no plasticity, and it matters only as far as the guest gathers there. r²SCAN relaxed 3 of the potential's forms on the faces.", "lab_check": "Too few measurements could be compared to pass or fail our changes to cohesion in conducting compounds. r²SCAN had the right sign for 0 of 2 guests that mechanical tests find to strengthen NiAl's boundaries, or for 2 of 2 with the guest left where the cut finds it. No other compound was checked.", "doubts": ["Some of these results are doubtful; see the notes after them."], "with_the_guest_in_its_lowest_form_on_or_just_under_either_face": {"form": "in place of Al, 0.5 Å beyond the outermost plane of a face that ends in Al and Ru", "r²SCAN": {"site_without_the_guest": {"neighbours": "5 Ru at a mean 2.56 Å and 3 Al at a mean 2.91 Å"}, "guest_off_that_site_A": 0.5, "guest_to_neighbours_A": {"Ru": [2.68, 2.7, 2.78, 2.85, 2.85], "Al": [3.08, 3.08, 3.5]}, "largest_move_of_the_host_A": 0.19, "guest_Bader_charge_e": -0.08, "guest_Hirshfeld_moment_muB": 0.1, "change_in_work_function_eV": -0.05, "segregation_energy_eV": -1.8}, "PBEsol": {"guest_Hirshfeld_moment_muB": 0.0}, "RPBE": {"guest_Hirshfeld_moment_muB": 0.04}, "change_in_work_of_separation_eV_per_guest": {"r²SCAN": -1.17, "PBEsol": -0.78, "RPBE": -1.06}, "at_this_coverage": {"r²SCAN": {"J_m2": -0.21, "percent_of_the_clean_work": -4.4}}, "agreement": "The methods agree on the sign. In r²SCAN, PBEsol and RPBE it lowers the work of separation of the boundary. They span 0.39 eV, or 33% of the largest."}, "with_the_guest_left_where_that_cut_finds_it": {"form": "in place of Al, 0.5 Å beyond the outermost plane of a face that ends in Al and Ru", "r²SCAN": {"site_without_the_guest": {"neighbours": "5 Ru at a mean 2.56 Å and 3 Al at a mean 2.90 Å"}, "guest_off_that_site_A": 0.5, "guest_to_neighbours_A": {"Ru": [2.68, 2.7, 2.79, 2.85, 2.85], "Al": [3.07, 3.07, 3.5]}, "largest_move_of_the_host_A": 0.19, "guest_Bader_charge_e": -0.09, "guest_Hirshfeld_moment_muB": 0.1, "change_in_work_function_eV": -0.04, "segregation_energy_eV": -1.79}, "PBEsol": {"guest_Hirshfeld_moment_muB": 0.0}, "RPBE": {"guest_Hirshfeld_moment_muB": 0.04}, "change_in_work_of_separation_eV_per_guest": {"r²SCAN": -1.16, "PBEsol": -0.77, "RPBE": -1.06}, "at_this_coverage": {"r²SCAN": {"J_m2": -0.21, "percent_of_the_clean_work": -4.4}}, "agreement": "The methods agree on the sign. In r²SCAN, PBEsol and RPBE it lowers the work of this parting, which isn't the easiest. They span 0.39 eV, or 34% of the largest."}, "notes_on_the_results": {"doubts": ["In r²SCAN, on the faces, the cell without the guest is magnetic, which may be an artefact."]}}, "structure": {"about": "The lowest form at the boundary, relaxed in r²SCAN, in Å, from the guest outwards. The boundary is normal to z.", "cell": [[8.437, 5.167, 0.0], [-8.437, 5.167, 0.0], [0.0, 0.0, 27.069]], "atoms": "Ag 0.00 0.00 0.00; Al 0.00 -0.12 2.55; Ru 0.00 2.63 -0.14; Ru 0.00 -2.66 -0.13; Ru -2.14 0.85 -1.35; Ru 2.15 0.85 -1.35; Ru 2.19 -1.06 1.16; Ru -2.19 -1.06 1.15; Ru 0.00 -0.92 -2.56; Al 2.12 1.53 1.14; Al -2.12 1.53 1.14; Al -2.12 -1.75 -1.38; Al 2.12 -1.75 -1.38; Al 0.00 1.65 -2.60; Ru 0.00 2.48 2.39; Ru 0.00 -2.67 2.39; Al -4.23 -0.06 -0.23; Al 4.23 -0.06 -0.23; Ru -2.11 0.79 3.60; Ru 2.11 0.79 3.60; Al -2.11 3.42 -1.40; Al 2.12 3.42 -1.40; Al -2.11 -0.06 -3.79; Al 2.11 -0.06 -3.79; Al 2.12 -3.64 1.14; Al -2.13 -3.64 1.14; Al 0.00 -3.52 -2.62; Al 2.11 -1.80 3.66; Al -2.11 -1.80 3.65; Ru 4.21 2.53 -0.13; Al -4.23 -0.09 2.50; Ru -4.21 2.53 -0.13; Al 4.23 -0.09 2.50; Ru 0.00 4.24 -2.61; Ru 0.00 -0.99 4.89; Ru -2.11 2.52 -3.80; Ru 2.11 2.52 -3.80; Ru -4.22 -0.93 -2.61; Ru 4.22 -0.93 -2.61; Ru -2.10 -2.64 -3.80; Ru 2.10 -2.64 -3.80; Ru 0.00 0.77 -5.03; Al 0.00 5.14 -0.23; Al 0.00 1.60 4.89; Al -4.23 1.65 -2.63; Al 4.24 1.65 -2.63; Al 0.00 -1.80 -5.02; Al -2.10 3.37 3.65; Al 2.10 3.37 3.65; Ru 4.20 2.51 2.39; Ru -4.21 2.51 2.39; Al 0.00 5.05 2.49; Al 0.00 -3.57 4.88; Al 0.00 3.36 -5.04; Al 2.11 -0.09 6.06; Al -2.11 -0.09 6.06; Ru 0.00 4.19 4.87; Ru 6.33 -1.03 1.13; Ru -6.33 -1.03 1.13; Ru -6.33 0.84 -1.32; Ru 6.33 0.84 -1.32; Ru 4.22 -0.98 4.88; Ru -4.22 -0.98 4.88; Ru -4.22 0.78 -5.04; Ru 4.22 0.78 -5.04; Ru 2.11 -0.92 -6.23; Ru -2.11 -0.92 -6.23; Al -4.22 1.60 4.88; Al 4.23 1.60 4.88; Ru 0.00 -4.39 -5.04; Al -2.11 1.66 -6.23; Al 2.11 1.66 -6.23; Al -4.22 -1.81 -5.04; Al 4.22 -1.81 -5.04; Ru -2.11 2.48 6.07; Ru 2.11 2.48 6.07; Ru -2.11 -2.68 6.07; Ru 2.11 -2.68 6.07; Ru -6.33 0.80 3.59; Ru 6.34 0.80 3.59; Ru 0.00 0.74 7.31; Al -6.33 -0.05 -3.79; Al 6.33 -0.05 -3.79; Al -2.11 -3.51 -6.23; Al 2.11 -3.50 -6.23; Al 0.00 -0.09 -7.48; Al 0.00 -1.85 7.32; Ru 0.00 2.49 -7.47; Ru 0.00 -2.67 -7.47; Al 0.00 3.32 7.30; Ru 4.22 0.74 7.30; Ru -4.22 0.74 7.30; Ru 0.00 -4.43 7.31; Al 4.22 -0.09 -7.48; Al -4.22 -0.10 -7.48; Al -4.22 -1.84 7.31; Al 4.22 -1.84 7.31; Al 6.33 -0.09 6.06; Al -6.33 -0.09 6.06; Ru -2.11 -0.95 8.51; Ru 2.11 -0.95 8.50; Al 2.11 1.63 8.50; Al -2.11 1.64 8.50; Ru -6.33 -0.92 -6.23; Ru 6.33 -0.93 -6.23; Ru -4.22 2.50 -7.47; Ru 4.22 2.50 -7.47; Ru -2.11 0.79 -8.66; Ru 2.11 0.79 -8.66; Al 0.00 5.07 -7.48; Al 2.11 -1.79 -8.65; Al -2.11 -1.79 -8.65; Al -2.11 -3.53 8.50; Al 2.11 -3.53 8.50; Al 2.11 3.37 -8.65; Al -2.11 3.37 -8.65; Al 0.00 -0.12 9.75; Ru 0.00 -0.99 -9.94; Al 0.00 1.60 -9.88; Ru 0.00 2.48 9.74; Ru 0.00 -2.69 9.74; Al 0.00 -3.57 -9.88; Al -4.22 -0.12 9.75; Al 4.22 -0.12 9.75; Ru -6.33 -0.95 8.50; Ru 6.33 -0.95 8.50; Ru -6.33 0.78 -8.66; Ru 6.33 0.78 -8.66; Ru 0.00 4.18 -9.94; Ru 4.22 -0.99 -9.94; Ru -4.22 -0.99 -9.94; Al 4.22 1.60 -9.88; Al -4.22 1.60 -9.88; Ru 4.22 2.48 9.74; Ru -4.22 2.48 9.74; Al 0.00 5.05 9.75; Ru -2.11 0.77 10.93; Ru 2.11 0.77 10.93; Al -2.11 -0.10 -11.04; Al 2.11 -0.10 -11.04; Al 2.11 -1.81 10.93; Al -2.11 -1.81 10.93; Ru -2.11 2.46 -11.14; Ru 2.11 2.46 -11.14; Al 2.11 3.36 10.93; Al -2.11 3.36 10.93; Ru -2.11 -2.71 -11.14; Ru 2.11 -2.71 -11.14; Al 0.00 1.59 12.15; Ru 0.00 -1.00 12.22; Ru 0.00 0.84 -12.40; Al 0.00 -1.72 -12.40; Ru -6.33 0.77 10.93; Ru 6.33 0.77 10.93; Al 0.00 -3.58 12.16; Al -6.33 -0.10 -11.04; Al 6.33 -0.10 -11.04; Al 0.00 3.44 -12.40; Ru 0.00 4.17 12.22; Ru 4.22 -1.00 12.22; Al -4.22 1.59 12.15; Ru -4.22 -1.00 12.22; Al 4.22 1.59 12.15; Ru -4.22 0.84 -12.40; Ru 4.22 0.84 -12.40; Ru 0.00 -4.32 -12.40; Al -4.22 -1.72 -12.40; Al 4.22 -1.72 -12.40; Al -2.11 -0.10 13.31; Al 2.11 -0.10 13.31; Ru -2.11 2.46 13.41; Ru 2.11 2.46 13.41; Ru -2.11 -2.71 13.41; Ru 2.11 -2.71 13.41; Al -6.33 -0.10 13.31; Al 6.33 -0.10 13.31"}, "notes_on_the_results": {"doubts": ["A form at the boundary that relaxed about 1.4 eV lower isn't counted, since in it the guest or a host's atom moved to the other element's site.", "In r²SCAN, at the boundary, the cell without the guest is magnetic, which may be an artefact."]}, "run_times": ["relaxations with the learned potential PET-MAD, which propose the guest's sites, 3 runs (128 to 176 atoms): 57 to 330 s each on 16 vCPUs (AMD EPYC).", "r²SCAN relaxation, 9 runs (128 to 176 atoms): 93 to 296 s each on 8 vCPUs (AMD EPYC).", "r²SCAN single point, with a search for lower electronic states, in the DFT code (128 atoms): 162 s on 16 vCPUs (AMD EPYC).", "r²SCAN single point, with a search for lower electronic states, in the DFT code, 9 runs (128 to 176 atoms): 30 to 133 s each on one H200.", "PBEsol stresses of the perfect crystal, for its lattice, in the DFT code (2 atoms): 5 s on 16 vCPUs (AMD EPYC).", "PBEsol single point, with a search for lower electronic states, in the DFT code, 7 runs (128 to 176 atoms): 17 to 36 s each on one H200.", "RPBE stresses of the perfect crystal, for its lattice, in the DFT code (2 atoms): 5 s on 16 vCPUs (AMD EPYC).", "RPBE single point, with a search for lower electronic states, in the DFT code, 3 runs (128 to 176 atoms): 21 to 40 s each on one H100.", "RPBE single point, with a search for lower electronic states, in the DFT code, 4 runs (176 atoms): 24 to 38 s each on one H200.", "r²SCAN relaxation, 5 runs (176 atoms): 25 to 37 s each on one H200."]}